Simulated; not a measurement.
{"formula": "SrSiO3", "space_group": "C2/c", "property": "point defect", "of": {"defect": "Cl on O's site", "site": ["O", "8f", 0.2224, 0.4059, 0.3846]}, "method": {"name": "DD-RSH-CAM supercell at one k-point, with the atoms held where r²SCAN left them after a search in PBEsol, and corrected for its size", "program": "VASP 6.6.1, with our DFT code for the band gap and the permittivities, and pydefect 0.10.1 for the correction", "known_error": "Seventeen donors' levels were 0.19 eV from measured ones on average, but the six deeper than 0.1 eV were 0.4 off and the worst 1.7."}, "notes": ["Charges from +1 to −1 were calculated, in a supercell of 90 atoms whose images lie 10.9 Å apart. There, at one mean-value k-point, away from Γ, VASP relaxed eleven defect structures with PBEsol, and then, with r²SCAN, the best at each charge that the defect held. A relaxation stops, often at its first step in the second functional, once it is predicted to gain under 4 meV more in the first or 8 meV in the second, and that gain is counted. One that runs out of steps may have up to 50 meV left. The size correction (after Kumagai and Oba) uses a static permittivity of 6.4 to 7.6 by axis. Of three sites it is on the one that is lowest at a charge of +1, by 0.11 and 1.51 eV in PBEsol. Its other charges were started only there, and on another site its levels may differ. Of the five sites that O has, only three were calculated.", "In our tests on nine oxides of Zn, Cd or main-group metals, DD-RSH-CAM's gap was always wider than the measured one, by 0.7 eV on average. So this gap may be too wide, and levels may lie nearer one edge or both than is given.", "The remaining notes are on the crystal's structure and ground state.", "The gap in r²SCAN is typically 20 to 30% too narrow, by our tests."], "caution": "Some of these results are doubtful; see the notes after them.", "structure": {"cell": {"a": 12.346, "b": 7.152, "c": 10.892, "beta": 111.61}, "sites": [["Sr", "4c", 0.25, 0.25, 0], ["Sr", "8f", 0.0869, 0.2404, 0.4991], ["Si", "4e", 0, 0.8316, 0.25], ["Si", "8f", 0.1239, 0.4579, 0.2463], ["O", "4e", 0, 0.3686, 0.25], ["O", "8f", 0.0472, 0.0654, 0.8892], ["O", "8f", 0.1067, 0.3105, 0.7482], ["O", "8f", 0.127, 0.4079, 0.105], ["O", "8f", 0.2224, 0.4059, 0.3846]], "relaxed_in": "r²SCAN", "starting_structure": "a measured one from the Crystallography Open Database"}, "values": {"host_band_gap_eV": 8.94, "stable_charges": [1, -1], "transition_levels": [{"charges": "+1/-1", "above_valence_band_eV": 6.46, "below_conduction_band_eV": 2.48}]}, "ground_state": {"method": "r²SCAN", "program": "our DFT code", "energy_above_hull_meV_per_atom": 0, "magnetic_order": "none"}, "notes_on_the_results": {"notes": ["VASP then ran DD-RSH-CAM on three of the defect's structures and on the perfect cell, with the atoms held. Those are the states that were stable in r²SCAN or might become so, and the hybrid hasn't tested any other charge. The valence-band top is the perfect cell's highest level, moved by r²SCAN's step from its k-point to the true top, and the gap of 8.9 eV is DD-RSH-CAM's by our DFT code. DD-RSH-CAM's share of exact exchange falls from 100% at short range to 38% at long range, which is the inverse of the crystal's electronic permittivity, and is half way between at 0.3 Å.", "As the Fermi level rises through the gap, the defect's charge goes from +1 to −1. (+1/−1) lies 6.46 eV above the valence-band top and 2.48 eV below the conduction-band bottom. It takes more than one electron at once (negative U), and there the charge 0 lies 0.48 eV higher.", "Counting from the valence-band top, the study from r²SCAN's energies, in HSE06's gap of 6.4 eV, has (+1/−1) at 4.50 eV. That puts (+1/−1) 1.92 eV below HSE06's conduction-band bottom.", "At a charge of +1, it has 1 Si at 2.04 Å and 1 Sr at 2.73 Å, where O had 1 Si at 1.59 Å and 1 Sr at 2.46 Å. At a charge of −1, it has 3 Si at 2.76 to 2.90 Å, 8 O at 2.88 to 3.08 Å and 6 Sr at 3.16 to 3.60 Å, where O had 1 Si at 1.59 Å, 2 Sr at 2.46 to 2.70 Å and 2 O at 2.61 to 2.83 Å, and lies 2.5 Å off the site.", "At a charge of 0, DD-RSH-CAM leaves a force of 1.0 eV/Å, net of any in the perfect cell, on an atom of a localised state that misses being stable by 0.48 eV, so that state might gain up to some tenths of an eV by relaxing.", "At a charge of −1 it has moved so far that it is really an interstitial beside a vacancy. Only the nearest neighbours are listed, so longer bonds may be left out."]}, "run_times": {"this_property": ["Our DFT code, r²SCAN DFPT permittivity and Born charges with their ground state (30 atoms, 24 k-points, further k-points of its own for the field's response): 17 s on 16 vCPUs (AMD EPYC).", "Our DFT code, RPA@r²SCAN dielectric matrix at one q-point with its ground state (30 atoms, 3 k-points, 1,865 empty bands, 150 eV screening cutoff): 88 s on 16 vCPUs (AMD EPYC).", "Our DFT code, DD-RSH-CAM single point (30 atoms, 15 k-points): 96 s on 16 vCPUs (AMD EPYC).", "Our DFT code, DD-RSH-CAM's screened stand-in single point with band energies (30 atoms, 15 k-points, bands at 1 k-point): 1.9 min on 16 vCPUs (AMD EPYC).", "Our DFT code, r²SCAN single point (30 atoms, 24 k-points): 13 s on 4 vCPUs (AMD EPYC).", "Our DFT code, HSE06 single point with band energies (30 atoms, 15 k-points, bands at 1 k-point): 87 s on 16 vCPUs (AMD EPYC).", "Our DFT code, r²SCAN single point with band energies (30 atoms, 48 k-points, bands at 4 k-points): 8 s on 16 vCPUs (AMD EPYC).", "Our DFT code, r²SCAN DFPT Γ-point phonons, permittivity and Born charges with their ground state (30 atoms, 24 k-points, further k-points of its own for the field's response): 66 s on 16 vCPUs (AMD EPYC).", "pydefect, finite-size charge corrections, 12 runs: 2 to 3 s each on 4 vCPUs, summing to 28 s.", "Its runs, timed or not, include those on the perfect crystal, and the semilocal search for the defect's structures."]}}